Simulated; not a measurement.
{"formula": "NaIn(SeO4)2", "space_group": "C2/m", "property": "effective masses", "method": {"name": "r²SCAN without spin–orbit coupling or phonons, as the bare bands' conductivity masses, averaged over each edge's carriers at 300 K", "program": "The DFT code and BoltzTraP2 26.3.1", "known_error": "In our tests against HSE06 with spin–orbit coupling, r²SCAN's mean masses were 8% off for the electrons of 12 semiconductors and 13% off for the holes of nine, which were mostly too light."}, "notes": ["A carrier's mass is the harmonic mean over directions.", "The distance to the next band is the least at one k-point, among the states within 0.1 eV of the edge.", "Coordinates of k are in the reciprocal axes of the conventional cell.", "The remaining notes are on the crystal's structure and ground state.", "The gap in r²SCAN is typically 20 to 30% too narrow, by our tests."], "values": {"electron_mass_mₑ": 0.52, "electron_masses_by_direction_mₑ": {"along b": 0.38, "at 4° from the normal to the bc plane": 0.56, "at 4° from c": 0.75}, "electron_density_of_states_mass_mₑ": 0.53, "effective_density_of_conduction_states_at_300_K_per_cm3": 9.6e+18, "conduction_bottom_at": "Γ", "distance_to_the_next_conduction_band_eV": 1.78, "hole_mass_mₑ": 2.9, "hole_masses_by_direction_mₑ": {"along b": 1.7, "at 20° from [10−1]": 2.5, "at 12° from [101]": 17}, "hole_density_of_states_mass_mₑ": 3.9, "effective_density_of_valence_states_at_300_K_per_cm3": 1.9e+20, "valence_top_at": "zone-boundary point k = (1, 0, 0)", "distance_to_the_next_valence_band_eV": 0.27}, "structure": {"cell": {"a": 8.41, "b": 5.579, "c": 7.279, "beta": 90.88}, "sites": [["Na", "2a", 0, 0, 0], ["In", "2c", 0, 0, 0.5], ["Se", "4i", 0.3617, 0, 0.7318], ["O", "4i", 0.2508, 0, 0.5424], ["O", "4i", 0.2696, 0, 0.9231], ["O", "8j", 0.0218, 0.2588, 0.279]], "relaxed_in": "r²SCAN", "starting_structure": "a calculated one, made by putting other elements into a structure from the Materials Project or the Crystallography Open Database and relaxing it with the learned potential PET-OMat"}, "ground_state": {"method": "r²SCAN", "program": "dft", "energy_above_hull_meV_per_atom": 0, "magnetic_order": "none"}, "run_times": {"this_property": ["r²SCAN single point with band energies (12 atoms, 48 k-points, bands at 93 k-points): 14 s on 4 vCPUs (AMD EPYC).", "r²SCAN single point with band energies, 4 runs (12 atoms, 48 k-points): from 6 s (bands at 165 k-points) to 10 s (bands at 320 k-points) on 16 vCPUs (AMD EPYC), summing to 33 s.", "BoltzTraP2, band interpolation and Boltzmann transport (12 atoms, 4 bands, 515 irreducible k-points): 7 s on 4 vCPUs (AMD EPYC).", "Together these used 10 vCPU-minutes."]}}